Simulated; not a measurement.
{"formula": "CoSi", "space_group": "P2_13", "property": "dilute substitutional solute", "of": {"solute": "Sb"}, "method": {"name": "r²SCAN supercell, relaxed in a fixed cell and corrected for its strain", "program": "dft", "known_error": "In pure non-magnetic metals, plain r²SCAN missed 22 measured heats of solution by 0.13 eV on average and up to 0.5, 32 changes of volume by 0.6 Å³ and up to 3.8, with transition metals' the worst, and 18 bindings with a vacancy by 0.07 eV and up to 0.2, and all three heats at saturation were 0.3 to 0.7 eV too high; no compound was checked."}, "notes": ["One atom of Sb took the place of one of Si or Co in a supercell of 72 atoms that repeats every 9.8 Å, and the atoms were relaxed in the fixed cell. Each of two unlike sites was calculated.", "No site between the atoms was calculated. Each relaxation kept its starting symmetry, so a lower form with less would have been missed. Zero-point motion and the entropy of vibrations are left out."], "caution": "Some of these results are doubtful; see the notes after them.", "structure": {"cell": {"a": 4.383}, "sites": [["Co", "4a", 0.1043, 0.1043, 0.1043], ["Si", "4a", 0.4064, 0.4064, 0.4064]], "relaxed_in": "r²SCAN", "starting_structure": "a measured one from the Crystallography Open Database"}, "values": {"replaces": "Si", "heat_of_solution_from_its_element_eV": 2.02, "chemical_potential_of_the_replaced_atom_for_that_heat_from_its_element_eV": -0.96, "heat_of_solution_at_saturation_eV": 2.21, "change_of_volume_Å3_per_solute_atom": 9.7}, "ground_state": {"method": "r²SCAN", "program": "dft", "energy_above_hull_meV_per_atom": 0, "magnetic_order": "none"}, "notes_on_the_results": {"notes": ["Its heat of solution on Si is 2.02 eV, counted from rhombohedral Sb (space group R-3m). That is for the growth of the host that favours the solute most, with a chemical potential, counted from the element at 0 K, of −0.96 eV for Si, in equilibrium with elemental Co. It would be 6.11 eV on Co, in the growth that favours each. At saturation the heat on Si is 2.21 eV, with chemical potentials, counted from the elements at 0 K, of −0.19 eV for Sb and −0.96 eV for Si, in equilibrium with solid CoSb₃ from the Materials Project and solid Co₃Si (structure by analogy). The higher that is, the less dissolves.", "Relaxing moves the nearest atoms: 7 Co by 0.09 Å outwards on average; 6 Si by 0.08 Å outwards on average. By the cell's stress and the host's bulk modulus, each atom of Sb would swell the crystal by 9.7 Å³, or 92% of a mean atom's volume. For the fixed cell's strain, 0.06 eV has been taken off its energy there. For so large a misfit, larger cells changed the heats by up to 0.2 eV in our tests. No moment was put on the solute.", "With the Sb on Co, a check fails. The electrons or holes that it frees crowd the bands of so small a supercell, which can make its energy far too high. That bears only on a much dearer site's figure.", "The remaining notes are on the crystal's structure and ground state.", "Learned potentials relaxed some other structures of this formula and put them higher, and DFT didn't calculate them, so one may still be lower."]}, "run_times": {"this_property": ["Choice of a supercell: 2 s on 16 vCPUs (AMD EPYC).", "r²SCAN single point, 4 runs: from 4 s (8 atoms, 1,944 k-points) to 7 s (72 atoms, 3×3×3 k-mesh, spin-polarised) on one H100 GPU, summing to 18 s.", "r²SCAN single point, 3 runs (72 atoms): from 2.8 min (3×3×3 k-mesh, spin-polarised) to 6.4 min (6×6×6 k-mesh) on 16 vCPUs, summing to 14 min.", "r²SCAN relaxation in a fixed cell, 4 runs (72 atoms, 3×3×3 k-mesh): from 78 s (5 steps) to 1.9 min (6 steps) on 16 vCPUs, summing to 6.5 min.", "Together these used 5.5 vCPU-hours and 18 s of an H100.", "Its runs, timed or not, include those on the perfect crystal, but not any shared ones behind its elements' energies and its competing phases."]}}